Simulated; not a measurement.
{"fragment": "Al(iPr-amd)I", "formula": "AlC8H17N2I", "abbreviations": {"iPr-amd": "N,N'-diisopropylacetamidinate, C8H17N2"}, "face": "NiAl(110)", "about": "Part of a network of reactions for the thermal atomic layer deposition of NiAl on itself. The slab was cut from the crystal at rev-vdW-DF2's lattice (a = 2.881 Å), and is 6.2 Å thick, with its lowest 50% of atoms held and Al and Ni outermost. In rev-vdW-DF2 it had the lowest surface energy of 8 endings of 5 low-index faces that aren't polar, each in its smallest cell, at chemical potentials midway between those of the film's equilibria with its two neighbouring solids. In rev-vdW-DF2's tests of this slab with Cl, CO and an adatom, a finer k-mesh than the energies' moved an energy of adsorption by up to 0.02 eV (1.2%), a wider cell (where the site was the same) by 0.01 eV (1.1%), and more held layers by 0.04 eV (2.9%), where the percentages are of those energies' mean size.", "method": "Plane-wave PAW DFT. rev-vdW-DF2 made the structures and vibrations, from starts that learned potentials proposed, and r²SCAN+rVV10, optB88-vdW and RPBE are single points on those structures. optB88-vdW is close kin to rev-vdW-DF2, so their agreement shows little, and RPBE has no dispersion, so it binds large fragments too weakly. A star marks what is adsorbed. Each fragment is alone in its cell on a clean face, where a film that grows is crowded and rough. Energies are electronic, with no zero-point energy unless they say so. The slab is Al56Ni56, with its lowest 56 atoms held, in a cell of 1.64 nm² by 25 Å, with a dipole correction. Its k-mesh is 2×2 shifted for structures and 3×3 for energies, which are extrapolated from a Gaussian smearing of 0.2 eV. Each energy had a search for lower electronic states. rev-vdW-DF2's also tested for a magnet, and the other methods have spin only where it found one. Free molecules and solids were relaxed in rev-vdW-DF2 too, in cells and meshes of their own, and each method has one cutoff for them and the slab. Atoms count as bonded within 1.22 times the sum of their covalent radii plus 0.1 Å, and hollows of different stacking aren't told apart. Wavenumbers are with the slab held still, so by the reduced mass the stretch of a bond to one of its atoms is too low, by up to about half where that atom is much the lighter.", "search": "The learned potential PET-MAD relaxed 112 starts, which were made by docking it at random sites. It then tried 96 changes to the lowest. Another learned potential relaxed 144 more starts. DFT relaxed 6 of the proposed structures.", "known_errors": ["Against 9 binding energies of H, O and small molecules on Ru, Rh and Ir, derived from measurements, the mean absolute error was 0.33 eV (29% of the mean size) in rev-vdW-DF2, 0.49 (43%) in r²SCAN+rVV10, 0.33 (29%) in optB88-vdW and 0.29 (25%) in RPBE. In rev-vdW-DF2, all of them were too strong. RPBE's error is mostly that of NH₃ and two alkanes, which it binds too weakly or not at all. In rev-vdW-DF2, 7 differences between them of over 0.2 eV (0.61 on average) were 25% off, and 100% had the right sign. So rev-vdW-DF2 missed our pass mark (0.2 eV and 25%, with differences under 50% off and 85% right in sign). Trends between faces are barely tested. No measured case had a halogen, a precursor or a large ligand, or was on Mo or a compound.", "In all 26 whole reactions that were checked against tabulated enthalpies (of metal halides, carbonyls and RuO₄), all four methods put the way from the gaseous precursor to the film too far uphill, by a mean 1.6 to 1.9 eV a molecule (47% to 57% of the mean size). Their spread doesn't show this error, and how it's shared among the steps is unknown.", "A random 75 early fragments were searched again, about three times as hard and from another seed. In rev-vdW-DF2 that found a state over 0.1 eV lower (3% of a mean formation energy) in 6 of them, by at most 0.8 eV. The larger ones among them had had about 50 to 65 starts on PET-MAD, where later ones have 112."], "first_starts_that_became_something_else_on_PET-MAD": {"Al(iPr-amd)* + I*": 15}, "formation_energy_eV": {"reaction": "Al(solid) + 8 CH4(g) + 2 NH3(g) + HI(g) → Al(iPr-amd)I* + 11 H2(g)", "rev-vdW-DF2": 2.74, "r²SCAN+rVV10": 3.29, "optB88-vdW": 2.45, "RPBE": 6.04, "range": "3.59 eV, 99% of their mean size (0.84 eV without RPBE)", "signs": "agree"}, "in_rev-vdW-DF2": {"bonded": "Al to 2 Al and 2 Ni; I to 2 Al and 2 Ni", "bonds_to_the_slab_Å": {"Al1–Ni(s)": [2.3, 2.53], "Al1–Al(s)": [2.91, 2.94], "I29–Ni(s)": [2.7, 2.7], "I29–Al(s)": [2.97, 3.19]}, "own_bonds_Å": {"Al1–C6": 2.35, "C2–C6": 1.5, "Al1–N7": 1.92, "C6–N7": 1.34, "N7–C8": 1.46, "C8–C10": 1.53, "C8–C14": 1.53, "Al1–N18": 1.93, "C6–N18": 1.34, "N18–C19": 1.46, "C19–C21": 1.53, "C19–C25": 1.53}, "bader_charge_e": 0.57, "bader_charges_e": {"Al1": 1.88, "C2": 0.02, "C6": 0.97, "N7": -1.38, "C8": 0.37, "C10": 0.02, "C14": 0.02, "N18": -1.37, "C19": 0.39, "C21": 0.02, "C25": 0.02, "I29": -0.42}, "work_function_eV": {"clean": 4.87, "with_it": 3.7}, "d_band_centre_of_the_bonded_atoms_when_clean_eV": -1.54, "largest_move_of_a_slab_atom_Å": 0.24, "wavenumbers_cm-1": "17 28 33 40 45 63 67 78 82 85 93 105 116 155 179 195 214 230 235 238 264 273 287 375 405 413 430 465 501 536 566 667 789 822 865 897 902 910 921 924 1002 1011 1074 1107 1118 1120 1149 1158 1237 1295 1311 1336 1343 1348 1348 1354 1368 1369 1410 1423 1425 1430 1432 1441 1442 1444 1449 1450 1458 1494 2861 2917 2922 2928 2938 2942 2958 2991 2997 3003 3006 3008 3009 3010 3010 3012 3093", "poses_and_their_eV_above_it_on_the_structures_mesh": [["Al to 2 Al and 2 Ni; I to 2 Al and 2 Ni", 0.0], ["Al to 2 Al and 2 Ni; I to 2 Al and 2 Ni", 0.03], ["Al to 2 Al and 1 Ni; I to 1 Al", 0.14], ["Al to 2 Al and 1 Ni; I to 2 Al and 1 Ni", 0.15], ["Al to 1 Ni; I to 1 Ni", 0.17]], "structure_Å": "Al1 0.00 0.00 1.89; C2 -0.44 0.25 5.70; H3 -0.92 -0.68 6.07; H4 -1.06 1.10 6.00; H5 0.54 0.33 6.20; C6 -0.26 0.19 4.22; N7 -0.81 1.01 3.31; C8 -1.75 2.11 3.51; H9 -1.98 2.45 2.48; C10 -3.09 1.68 4.11; H11 -3.81 2.51 4.04; H12 -3.50 0.83 3.55; H13 -3.00 1.40 5.17; C14 -1.11 3.32 4.21; H15 -1.81 4.17 4.18; H16 -0.19 3.61 3.70; H17 -0.88 3.11 5.27; N18 0.51 -0.73 3.60; C19 1.23 -1.81 4.27; H20 1.17 -1.65 5.36; C21 2.71 -1.78 3.87; H22 3.18 -0.82 4.13; H23 2.83 -1.93 2.79; H24 3.26 -2.59 4.38; C25 0.59 -3.16 3.93; H26 0.68 -3.37 2.85; H27 1.10 -3.97 4.47; H28 -0.48 -3.17 4.20; I29 2.65 2.03 2.15; Al(s) 1.53 -1.55 -0.07; Al(s) -0.92 1.91 -0.11; Ni(s) -0.85 -0.65 -0.15; Ni(s) 1.41 0.95 0.01; Al(s) 3.91 0.12 -0.08; Al(s) 1.44 3.60 -0.07; Ni(s) 3.89 2.70 -0.15"}, "doubts": ["Some of these results are doubtful; see the notes after them."], "notes_on_the_results": {"doubts": ["It is 0.14 eV higher in rev-vdW-DF2 in the lowest pose found with no bond past the usual limit.", "In DFT 1 of its 6 starts didn't stay whole, and the lowest of those became Al(iPr-amd)* + I*, so this minimum may be a high and short-lived one, whose energy is no guide to how strongly the face binds it."]}, "run_times": ["a search for a fragment's poses with the learned potential PET-MAD (141 atoms): 1,739 s on 16 vCPUs (Intel Xeon).", "relaxations with a learned potential, and not DFT (141 atoms): 34 s on one shared H100.", "rev-vdW-DF2 relaxation of a slab, 7 runs (112 to 141 atoms): 39 to 466 s each on 16 vCPUs (AMD EPYC, Intel Xeon).", "rev-vdW-DF2 single point on a slab, with a search for lower electronic states, 3 runs (112 to 141 atoms): 30 to 451 s each on 16 vCPUs (AMD EPYC).", "r²SCAN+rVV10 single point on a slab, with a search for lower electronic states, 2 runs (112 to 141 atoms): 181 to 279 s each on 16 vCPUs (AMD EPYC).", "optB88-vdW single point on a slab, with a search for lower electronic states, 2 runs (112 to 141 atoms): 49 to 86 s each on 16 vCPUs (AMD EPYC).", "RPBE single point on a slab, with a search for lower electronic states, 2 runs (112 to 141 atoms): 39 to 86 s each on 16 vCPUs (AMD EPYC, Intel Xeon).", "rev-vdW-DF2 force constants of an adsorbate by finite differences in the DFT code, 5 runs (141 atoms): 856 to 1,330 s each on 16 vCPUs (AMD EPYC, Intel Xeon)."]}